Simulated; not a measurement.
{"formula": "Ba4Mg3Zn", "space_group": "P4/mmm", "property": "plasma frequency and Fermi velocity", "method": {"name": "r²SCAN", "program": "The DFT code and BoltzTraP2 26.3.1", "known_error": "In our tests on 28 metals, its plasma frequencies missed the measured ones by 13% in the median and were mostly too high, most of all in the magnets Fe and FeSn, at 1.7 and 2.6 times the measured."}, "notes": ["BoltzTraP2 interpolated the bands from 180 irreducible k-points. The sums over the Fermi surface are at 300 K, without spin–orbit coupling. The plasma frequency is Drude's, unscreened. All electrons are taken to have one mean free path λ, which isn't calculated. Correlations that make electrons heavier are left out."], "values": {"plasma_frequency_eV": 3.67, "rms_fermi_velocity_1e5_m_per_s": 5.21, "resistivity_times_mean_free_path_1e-16_ohm_m2": 19.5, "lowest_plasma_frequency_eV": 3.22, "highest_plasma_frequency_eV": 3.87, "resistivity_times_mean_free_path_along_best_axis_1e-16_ohm_m2": 17.6, "resistivity_times_mean_free_path_along_worst_axis_1e-16_ohm_m2": 25.0}, "structure": {"cell": {"a": 4.254, "c": 17.586}, "sites": [["Ba", "2g", 0, 0, 0.1284], ["Ba", "2g", 0, 0, 0.3895], ["Mg", "1c", 0.5, 0.5, 0], ["Mg", "2h", 0.5, 0.5, 0.257], ["Zn", "1d", 0.5, 0.5, 0.5]], "relaxed_in": "r²SCAN", "starting_structure": "a calculated one from the Alexandria database"}, "ground_state": {"method": "r²SCAN", "program": "dft", "energy_above_hull_meV_per_atom": 36, "magnetic_order": "none"}, "notes_on_the_results": {"notes": ["The plasma frequency is 3.87 eV in the ab plane and 3.22 along c, with a root mean square of 3.67. On their own k-mesh, these sums have 0.75 states per eV and atom at the Fermi level.", "The resistivity times λ is 17.6 × 10⁻¹⁶ Ω m² in the ab plane and 25.0 along c, with a harmonic mean of 19.5."]}, "run_times": {"this_property": ["r²SCAN single point with band energies (8 atoms, 243 k-points, bands at 40 k-points): 18 s on 4 vCPUs (AMD EPYC).", "r²SCAN single point with band energies, 4 runs (8 atoms, 243 k-points): from 8 s (bands at 84 k-points) to 17 s (bands at 320 k-points) on 16 vCPUs (AMD EPYC), summing to 50 s.", "BoltzTraP2, band interpolation and Boltzmann transport, 3 runs (8 atoms, 9 bands): from 4 s (40 irreducible k-points) to 6 s (180 irreducible k-points) on 4 vCPUs (AMD EPYC), summing to 15 s.", "Together these used 16 vCPU-minutes."]}}